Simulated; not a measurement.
{"title": "H₂O(g) → OH* + H*, at the two atoms of one dimer (bare Ge and bare Ge) on Si(001)-2×1", "sort": "dissociative adsorption", "process": "epitaxy on Si from the vapour, or its doping, pretreatment or contamination", "equation": "H₂O(g) → OH* + H*", "surface": "Si(001)-2×1: rows of dimers, eight to a cell. It is clean. The site is the two atoms of one dimer (Ge and Ge), which are bare. In the equation, * marks a group on the surface.", "molecules": ["water"], "series": [{"series": "dissociative adsorption, as the reaction changes (crystal: Si; face: (001)-2×1; cover of the other sites: none; at the two atoms of one dimer (bare Ge and bare Ge))", "what_changes": "the reaction", "here": "H₂O(g) → OH* + H*"}, {"series": "dissociative adsorption, as the site's atoms change (reaction: H₂O(g) → OH* + H*; crystal: Si; face: (001)-2×1; cover of the other sites: none; site: the two atoms of one dimer)", "what_changes": "the site's atoms", "here": "at the two atoms of one dimer (bare Ge and bare Ge)"}, {"series": "dissociative adsorption, as the cover of the other sites changes (reaction: H₂O(g) → OH* + H*; crystal: Si; face: (001)-2×1; at the two atoms of one dimer (bare Ge and bare Ge))", "what_changes": "the cover of the other sites", "here": "none"}, {"series": "dissociative adsorption, as the site changes (reaction: H₂O(g) → OH* + H*; crystal: Si; face: (001)-2×1; cover of the other sites: none; site's atoms: Ge and Ge)", "what_changes": "the site", "here": "at the two atoms of one dimer (bare Ge and bare Ge)"}], "method": {"slab": "The slab has 7 atomic layers, and was built at the bulk's r²SCAN+rVV10 lattice constants. Its lowest two layers are held, as is the underside's ending of H. The top's reconstruction and cover were chosen, and weren't tested against others. For this record DFT relaxed all but the 64 held atoms of the slab's 144 (Ge₂Si₁₁₀H₃₂), in a periodic cell of 15.37 by 15.37 Å at 90° (2.36 nm²) that is 25 Å high.", "dft": "Plane-wave PAW DFT in our DFT code, with a cutoff of 540 eV (around which the plane waves fade out), the single k-point (0.25, 0.25), Gaussian smearing of 0.02 eV and a dipole correction. Each gas is one molecule in a box, at the same cutoff. Structures were converged on r²SCAN+rVV10's own forces, to 0.03 eV/Å unless a doubt says otherwise, by our optimiser, in which a learned potential only chooses the next point. Each energy is then a single point with a search for lower electronic states, magnetic ones included. The values in HSE06-D3(BJ), rev-vdW-DF2 and RPBE are such single points on r²SCAN+rVV10's structures, and not those methods' own minima or saddles. RPBE has no dispersion term, so can put a state that dispersion binds, as it does a large adsorbed molecule, far too high.", "search": "Paths were searched with the potential PET-MAD (PET-MAD-S 1.6, learned from r²SCAN without spin), with D3(BJ) added. From 2 choices of reacting atoms it relaxed 204 poses with the bonds half made, tried to climb from 16 of them to saddles, and drove the bonds from 20 other starts, and found 32 paths, repeats included. Some of those tries were on this slab with its other bare atoms of group IV capped by H, since the potential can let them catch the fragments. A saddle from there was only a first guess on the bare slab. 2 of the lowest paths were then tried in DFT. The record gives one that runs downhill from the gas if there is one, and otherwise the lowest, preferring those without side reactions. Each saddle has a negative curvature in DFT, and was followed down on both sides. A lower path, or another reaction altogether, may exist. Any barrier between the gas and the path's start wasn't searched for in DFT.", "zero_point_terms": "They are harmonic, from the vibrations of 9 atoms at and around the reacting bonds, with all the others held. Each is for r²SCAN+rVV10's own states, and needn't suit a method whose value is between others. ", "warnings": "The optimiser's points go through the program's interface for dynamics, which can warn of a trajectory's energy whenever the search jumps to an unrelated structure. A real change of electronic state at a given structure shows against its single point, and is then listed as a doubt."}, "known_errors": ["This sort of step missed our check against measurements. Against 3 measured activation energies of hydrides' and HCl's sticking on Si(001) and Ge(001), with zero-point terms added and the lowest of our mechanisms for each, r²SCAN+rVV10 was off by 0.33 eV on average (98% of their mean size), and too low in each. On the same structures the error was 0.26 eV (77%) in HSE06-D3(BJ), 0.21 eV (62%) in rev-vdW-DF2, 0.19 eV (57%) in RPBE. An apparent activation energy of sticking is only a rough measure of the saddle's energy from the gas.", "In 94 random steps of this kind, a second search with two to four times the tries found a path more than 0.1 eV lower, or one with no barrier, in 6, where barriers averaged 1.0 eV. Six slower ones hadn't ended, and neither search can find a mechanism that wasn't among its routes.", "On our structures, mostly of non-metals, VASP's single points repeated 133 of r²SCAN+rVV10's barriers to 0.008 eV on average (1% of their mean size), and 159 reaction energies to 0.012 eV (1%). A finer k-mesh moved such values by under 0.01 eV on average (under 1%), and by 0.17 eV at most.", "Energies are electronic ones, extrapolated to no smearing, with no zero-point, thermal or entropy terms and no spin–orbit coupling. They hold for this slab and coverage, and the slab's size wasn't varied for this case."], "doubts": ["Some of these results are doubtful; see the notes after them."], "reacting_bonds": {"site_and_mechanism": "OH goes to a surface Ge atom and H to the other", "bonds_to_form": ["O145–Ge11", "H146–Ge12"], "bonds_to_break": ["O145–H146"]}, "outcome": "One saddle was found on the path.", "values": [{"quantity": "barrier", "definition": "The energy of the saddle less that of the adsorbed complex. The path itself starts 0.17 eV above the latter, and no barrier between those two was calculated.", "eV": {"r²SCAN+rVV10": 1.04, "HSE06-D3(BJ)": 1.21, "rev-vdW-DF2": 1.07, "RPBE": 1.1}, "agreement": "The slab's 3 methods with dispersion span 0.17 eV, or 16% of r²SCAN+rVV10's value.", "zero_point_term_to_add_eV": {"r²SCAN+rVV10": -0.16}}, {"quantity": "saddle's energy from the gas", "definition": "The energy of the saddle less that of the reactants apart. It's negative where the saddle lies below the gas's level.", "eV": {"r²SCAN+rVV10": 0.12, "HSE06-D3(BJ)": 0.34, "rev-vdW-DF2": 0.3, "RPBE": 0.68}, "agreement": "The slab's 3 methods with dispersion agree on the sign, and span 0.22 eV, or 183% of r²SCAN+rVV10's value. RPBE, without dispersion, has the same sign as r²SCAN+rVV10.", "zero_point_term_to_add_eV": {"r²SCAN+rVV10": -0.06}}, {"quantity": "reverse barrier", "definition": "The energy of the saddle less that of the path's end.", "eV": {"r²SCAN+rVV10": 1.44, "HSE06-D3(BJ)": 1.5, "rev-vdW-DF2": 1.28, "RPBE": 1.36}, "agreement": "The slab's 3 methods with dispersion span 0.22 eV, or 15% of r²SCAN+rVV10's value.", "zero_point_term_to_add_eV": {"r²SCAN+rVV10": -0.06}}, {"quantity": "adsorption energy", "definition": "The energy of the adsorbed complex less that of the reactants apart. It's negative where the gas binds, before it reacts. Only places near the reacting sites were searched.", "eV": {"r²SCAN+rVV10": -0.92, "HSE06-D3(BJ)": -0.87, "rev-vdW-DF2": -0.77, "RPBE": -0.42}, "agreement": "The slab's 3 methods with dispersion agree on the sign, and span 0.15 eV, or 16% of r²SCAN+rVV10's value. RPBE, without dispersion, has the same sign as r²SCAN+rVV10.", "zero_point_term_to_add_eV": {"r²SCAN+rVV10": 0.1}}, {"quantity": "reaction energy", "definition": "The energy of the path's end less that of the reactants apart. It's negative where the step releases energy. The product is the minimum in which this path ends, and may not be the lowest.", "eV": {"r²SCAN+rVV10": -1.32, "HSE06-D3(BJ)": -1.16, "rev-vdW-DF2": -0.98, "RPBE": -0.68}, "agreement": "The slab's 3 methods with dispersion agree on the sign, and span 0.34 eV, or 26% of r²SCAN+rVV10's value. RPBE, without dispersion, has the same sign as r²SCAN+rVV10.", "zero_point_term_to_add_eV": {"r²SCAN+rVV10": 0.0}}], "rate_constants": {"about": "log₁₀ of rates in s⁻¹ over one saddle at one site, by harmonic transition-state theory. Each takes its method's energies, and r²SCAN+rVV10's quantum vibrations of the atoms that the zero-point terms cover, with those under 50 cm⁻¹ raised to that. The spread is that of the methods with dispersion. It isn't the whole error, since tunnelling, other paths, anharmonic motion and the other atoms' entropy are left out. None is given where a barrier is too low for the theory, or from a molecule that the method binds by under 3kT. They haven't been checked against measurements, and aren't rates of growth or etching.", "tables": [{"of": "From the gas over the saddle. It's for a free site and an ideal gas at 1 Torr, and holds while adsorbed molecules mostly desorb again. None is given where they would mostly fill the site.", "rates": [{"celsius": 400, "log10_per_second": {"r²SCAN+rVV10": 1.7, "HSE06-D3(BJ)": 0.0, "rev-vdW-DF2": 0.3, "RPBE": -2.5}, "spread_in_decades": 1.7}, {"celsius": 600, "log10_per_second": {"r²SCAN+rVV10": 1.8, "HSE06-D3(BJ)": 0.6, "rev-vdW-DF2": 0.8, "RPBE": -1.4}, "spread_in_decades": 1.2}, {"celsius": 800, "log10_per_second": {"r²SCAN+rVV10": 2.0, "HSE06-D3(BJ)": 1.0, "rev-vdW-DF2": 1.1, "RPBE": -0.7}, "spread_in_decades": 1.0}, {"celsius": 1000, "log10_per_second": {"r²SCAN+rVV10": 2.1, "HSE06-D3(BJ)": 1.3, "rev-vdW-DF2": 1.4, "RPBE": -0.1}, "spread_in_decades": 0.8}]}, {"of": "From the adsorbed complex over the saddle. The molecule can desorb instead, so this doesn't rank gases by how readily they react. ", "rates": [{"celsius": 400, "log10_per_second": {"r²SCAN+rVV10": 5.8, "HSE06-D3(BJ)": 4.5, "rev-vdW-DF2": 5.6, "RPBE": 5.3}, "spread_in_decades": 1.3}, {"celsius": 600, "log10_per_second": {"r²SCAN+rVV10": 7.4, "HSE06-D3(BJ)": 6.4, "rev-vdW-DF2": 7.2, "RPBE": 7.0}, "spread_in_decades": 1.0}, {"celsius": 800, "log10_per_second": {"r²SCAN+rVV10": 8.3, "HSE06-D3(BJ)": 7.5, "rev-vdW-DF2": 8.2, "RPBE": 8.0}, "spread_in_decades": 0.8}, {"celsius": 1000, "log10_per_second": {"r²SCAN+rVV10": 9.0, "HSE06-D3(BJ)": 8.4, "rev-vdW-DF2": 8.9, "RPBE": null}, "spread_in_decades": 0.6}]}, {"of": "Backwards from the path's end over the saddle.", "rates": [{"celsius": 400, "log10_per_second": {"r²SCAN+rVV10": 2.4, "HSE06-D3(BJ)": 1.9, "rev-vdW-DF2": 3.5, "RPBE": 2.9}, "spread_in_decades": 1.6}, {"celsius": 600, "log10_per_second": {"r²SCAN+rVV10": 4.8, "HSE06-D3(BJ)": 4.4, "rev-vdW-DF2": 5.7, "RPBE": 5.2}, "spread_in_decades": 1.3}, {"celsius": 800, "log10_per_second": {"r²SCAN+rVV10": 6.3, "HSE06-D3(BJ)": 6.0, "rev-vdW-DF2": 7.0, "RPBE": 6.6}, "spread_in_decades": 1.0}, {"celsius": 1000, "log10_per_second": {"r²SCAN+rVV10": 7.3, "HSE06-D3(BJ)": 7.0, "rev-vdW-DF2": 7.9, "RPBE": 7.6}, "spread_in_decades": 0.9}]}]}, "notes": ["HSE06-D3(BJ)'s values are less sure, since the program warned of the surface before the step, the saddle, the path's end and the adsorbed complex (dispersion reference change)."], "states": {"about": "All of these are r²SCAN+rVV10's, unless a key names another method. An atom's number is its place in the cell, and a bonded neighbour is any atom within about 1.3 times the sum of the covalent radii, which at a saddle can be a mere contact. Energies count from the surface before the step, with any arriving gas far away. An imaginary wavenumber is from DFT's curvature along a direction that the optimiser's model gave, so its size is a lower limit. Stiff vibrations are the harmonic ones above 1300 cm⁻¹, of the atoms around the reacting bonds alone. Bader's charges are left out where their basins were doubtful, and on a slab with covalent bonds between like atoms, where their signs can mislead. Löwdin's are on another scale, and are too positive by the electrons that their orbitals miss, as their mean shows. A slab's gap and edges are those of the whole thin slab at its k-points, surface states and underside included, so they aren't the material's own. Those points omit Γ, so they can overstate even the slab's gap, and serve only to compare states. Where a molecule has no bound empty level, its LUMO is a state of its box. The dipole is the whole cell's, and is positive where its positive end is on top.", "in_order": [{"state": "the surface before the step", "is": "a minimum", "bonded_neighbours_Å": {"Ge11": "Si23 2.38, Si27 2.38, Ge12 2.52", "Ge12": "Si28 2.47, Si24 2.47, Ge11 2.52"}, "loewdin_charges_e": {"Ge11": 0.19, "Ge12": -0.13, "mean of all atoms": 0.04}, "gap_eV": {"r²SCAN+rVV10": 0.61, "HSE06-D3(BJ)": 0.98}, "band_edges_from_the_vacuum_eV": {"r²SCAN+rVV10": {"highest_filled": -5.32, "lowest_empty": -4.72}, "HSE06-D3(BJ)": {"highest_filled": -5.48, "lowest_empty": -4.5}}, "dipole_e_Å": -0.29}, {"state": "the arriving gas", "is": "a molecule of H₂O", "lengths_Å": {"O145–H146": 0.96}, "stiff_vibrations_per_cm": [1642, 3812, 3915], "bonded_neighbours_Å": {"O145": "H146 0.96, H147 0.96", "H146": "O145 0.96"}, "loewdin_charges_e": {"O145": -0.73, "H146": 0.43, "mean of all atoms": 0.04}, "homo_lumo_gap_eV": {"r²SCAN+rVV10": 7.22, "HSE06-D3(BJ)": 7.97}}, {"state": "the adsorbed complex", "is": "a minimum off the path, the lowest that was found with the gas whole, which may lie at another site", "energy_eV": -0.92, "lengths_Å": {"O145–H146": 0.97, "O145–Si16": 1.96, "H147–Si16": 2.43}, "stiff_vibrations_per_cm": [1614, 3430, 3646], "bonded_neighbours_Å": {"Si16": "O145 1.96, Si32 2.35, Si28 2.35, Si15 2.39", "O145": "H146 0.97, H147 0.98, Si16 1.96", "H146": "O145 0.97", "H147": "O145 0.98"}, "loewdin_charges_e": {"Si16": 0.38, "O145": -0.57, "H146": 0.45, "H147": 0.43, "mean of all atoms": 0.04}, "gap_eV": {"r²SCAN+rVV10": 0.63, "HSE06-D3(BJ)": 1.01}, "dipole_e_Å": 0.11, "other_bonds_since_the_reactants": "Si16–O145 formed"}, {"state": "the path's start", "is": "a minimum", "energy_eV": -0.75, "lengths_Å": {"O145–Ge11": 2.18, "H146–Ge12": 3.33, "O145–H146": 0.97}}, {"state": "the saddle", "is": "a saddle", "energy_eV": 0.12, "lengths_Å": {"O145–Ge11": 1.94, "H146–Ge12": 1.76, "O145–H146": 1.4}, "angles_deg": {"H146–O145–Ge11": 85, "O145–H146–Ge12": 132}, "imaginary_wavenumber_per_cm": 1235, "stiff_vibrations_per_cm": [3737], "bonded_neighbours_Å": {"Ge11": "O145 1.94, Si27 2.39, Si23 2.39, Ge12 2.49", "Ge12": "H146 1.76, Si24 2.40, Si28 2.40, Ge11 2.49", "O145": "H147 0.97, Ge11 1.94", "H146": "Ge12 1.76"}, "loewdin_charges_e": {"Ge11": 0.36, "Ge12": -0.16, "O145": -0.64, "H146": 0.2, "mean of all atoms": 0.04}, "gap_eV": {"r²SCAN+rVV10": 0.64, "HSE06-D3(BJ)": 1.02}, "dipole_e_Å": -0.2}, {"state": "the path's end", "is": "a minimum", "energy_eV": -1.32, "lengths_Å": {"O145–Ge11": 1.79, "H146–Ge12": 1.53, "O145–H146": 3.82}, "stiff_vibrations_per_cm": [2075, 3802], "bonded_neighbours_Å": {"Ge11": "O145 1.79, Si23 2.40, Si27 2.40, Ge12 2.51", "Ge12": "H146 1.53, Si28 2.40, Si24 2.40, Ge11 2.51", "O145": "H147 0.96, Ge11 1.79", "H146": "Ge12 1.53"}, "loewdin_charges_e": {"Ge11": 0.49, "Ge12": 0.04, "O145": -0.71, "H146": 0.0, "mean of all atoms": 0.04}, "gap_eV": {"r²SCAN+rVV10": 0.64, "HSE06-D3(BJ)": 1.02}, "dipole_e_Å": -0.3}]}, "structures": {"about": "Positions in Å of the reacting groups and the atoms that hold them, with the vacuum along +z. The slab is periodic in its plane, so two bonded atoms may be printed a cell apart. The minima and saddles are r²SCAN+rVV10's.", "the path's start": "Ge11 8.55 7.71 14.75; Ge12 11.00 7.70 15.42; Si23 7.78 5.64 13.81; Si24 11.43 5.88 13.82; Si27 7.81 9.73 13.71; Si28 11.44 9.51 13.79; O145 7.68 8.11 16.70; H146 8.32 7.86 17.38; H147 7.62 9.09 16.73", "the saddle": "Ge11 8.43 7.70 14.79; Ge12 10.89 7.69 15.15; Si23 7.78 5.62 13.80; Si24 11.45 5.80 13.79; Si27 7.79 9.76 13.77; Si28 11.44 9.58 13.78; O145 8.47 7.72 16.73; H146 9.86 7.76 16.57; H147 8.15 8.56 17.09", "the path's end": "Ge11 8.27 7.69 14.98; Ge12 10.78 7.69 15.06; Si23 7.79 5.66 13.80; Si24 11.44 5.79 13.76; Si27 7.79 9.71 13.77; Si28 11.44 9.59 13.76; O145 7.57 7.62 16.63; H146 11.39 7.70 16.47; H147 7.56 8.50 17.04"}, "notes_on_the_results": {"doubts": ["In the adsorbed complex the molecule is bonded to Si16, outside the named site. So a value that counts from or to that complex isn't this site's own."]}, "run_times": ["relaxations with the learned potential PET-MAD and D3(BJ) (144 atoms): 112 s on 8 vCPUs (AMD EPYC).", "r²SCAN+rVV10 relaxation in our DFT code, with the learned potential PET-MAD choosing the steps, 6 runs (144 to 147 atoms): 55 to 213 s each on 16 vCPUs (AMD EPYC).", "r²SCAN+rVV10 single point in our DFT code, with a search for lower electronic states, 9 runs (144 to 147 atoms): 121 to 317 s each on 16 vCPUs (AMD EPYC).", "search for the step's paths with the learned potential PET-MAD and D3(BJ), 2 runs (147 to 161 atoms): 820 to 4,466 s each on 16 vCPUs (AMD EPYC).", "r²SCAN+rVV10 relaxation of a molecule in our DFT code, with the learned potential PET-MAD choosing the steps (3 atoms): 17 s on 8 vCPUs (AMD EPYC).", "r²SCAN+rVV10 single point of a molecule in our DFT code, with a search for lower electronic states (3 atoms): 13 s on 8 vCPUs (AMD EPYC).", "r²SCAN+rVV10 search for saddles and their ends in our DFT code, with the learned potential PET-MAD choosing the steps (147 atoms): 1,102 s on 16 vCPUs (AMD EPYC).", "rev-vdW-DF2 single point of a molecule in our DFT code, with a search for lower electronic states (3 atoms): 9 s on 8 vCPUs (AMD EPYC).", "RPBE single point of a molecule in our DFT code, with a search for lower electronic states (3 atoms): 5 s on 8 vCPUs (AMD EPYC).", "HSE06-D3(BJ) single point of a molecule in our DFT code, with a search for lower electronic states (3 atoms): 10 s on 8 vCPUs (AMD EPYC).", "rev-vdW-DF2 single point in our DFT code, with a search for lower electronic states (144 atoms): 116 s on 16 vCPUs (AMD EPYC).", "RPBE single point in our DFT code, with a search for lower electronic states (144 atoms): 89 s on 16 vCPUs (AMD EPYC).", "HSE06-D3(BJ) single point in our DFT code, with a search for lower electronic states (144 atoms): 20 s on one H200.", "rev-vdW-DF2 single points on 3 structures in our DFT code, with a search for lower electronic states (147 atoms): 342 s on 16 vCPUs (AMD EPYC).", "RPBE single points on 3 structures in our DFT code, with a search for lower electronic states (147 atoms): 216 s on 16 vCPUs (AMD EPYC).", "HSE06-D3(BJ) single points on 3 structures in our DFT code, with a search for lower electronic states (147 atoms): 68 s on one H200.", "r²SCAN+rVV10 force constants by finite differences in our DFT code, 4 runs (144 to 147 atoms): 736 to 1,103 s each on 16 vCPUs (AMD EPYC, Intel Xeon).", "r²SCAN+rVV10 force constants by finite differences in our DFT code (3 atoms): 33 s on 8 vCPUs (AMD EPYC)."]}